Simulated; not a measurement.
{"formula": "AgScSe2", "space_group": "P-3m1", "property": "effective masses", "method": {"name": "r²SCAN without spin–orbit coupling or phonons, as the bare bands' conductivity masses, averaged over each edge's carriers at 300 K", "program": "The DFT code and BoltzTraP2 26.3.1", "known_error": "In our tests against HSE06 with spin–orbit coupling, r²SCAN's mean masses were 8% off for the electrons of 12 semiconductors and 13% off for the holes of nine, which were mostly too light."}, "notes": ["A carrier's mass is the harmonic mean over directions.", "The distance to the next band is the least at one k-point, among the states within 0.1 eV of the edge.", "Spin–orbit coupling splits a degenerate valence top, and can make the holes' density-of-states mass lighter.", "The remaining notes are on the crystal's structure and ground state.", "r²SCAN puts Cu's and Ag's filled d levels too high, so such a compound's gap is typically 0.6 to 1.1 eV too narrow, and can close."], "values": {"electron_mass_mₑ": 0.66, "electron_masses_by_direction_mₑ": {"in the ab plane": 0.56, "along c": 1.0}, "electron_density_of_states_mass_mₑ": 1.6, "effective_density_of_conduction_states_at_300_K_per_cm3": 4.8e+19, "conduction_bottom_at": "L", "distance_to_the_next_conduction_band_eV": 1.4, "hole_mass_mₑ": 0.39, "hole_masses_by_direction_mₑ": {"in the ab plane": 0.33, "along c": 0.65}, "hole_density_of_states_mass_mₑ": 0.69, "effective_density_of_valence_states_at_300_K_per_cm3": 1.5e+19, "valence_top_at": "A", "distance_to_the_next_valence_band_eV": 0.0}, "structure": {"cell": {"a": 3.896, "c": 6.626}, "sites": [["Ag", "1a", 0, 0, 0], ["Sc", "1b", 0, 0, 0.5], ["Se", "2d", "1/3", "2/3", 0.2683]], "relaxed_in": "r²SCAN", "starting_structure": "a calculated one from the Materials Project"}, "ground_state": {"method": "r²SCAN", "program": "dft", "energy_above_hull_meV_per_atom": 0, "magnetic_order": "none"}, "notes_on_the_results": {"notes": ["Two bands meet at the valence top."]}, "run_times": {"this_property": ["r²SCAN single point with band energies, 5 runs (4 atoms, 144 k-points): from 6 s (bands at 82 k-points) to 11 s (bands at 288 k-points) on 4 vCPUs, summing to 35 s.", "BoltzTraP2, band interpolation and Boltzmann transport (4 atoms, 3 bands, 584 irreducible k-points): 10 s on 4 vCPUs (Intel Xeon).", "Together these used 3.0 vCPU-minutes."]}}